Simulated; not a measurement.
{"formula": "RbY5Po8", "space_group": "C2/m", "property": "relaxed structure and formation energy", "method": {"name": "r²SCAN+rVV10", "program": "our DFT code", "known_error": "On compounds with a large volume per atom in our tests, it missed measured formation enthalpies by 0.06 eV per atom and volumes by 1.7% on average."}, "notes": ["A learned potential took the relaxation's first steps, and DFT finished it. No distortion of lower symmetry was looked for, except any that an order of spins or orbitals brings, so the crystal may be unstable against one.", "The values with spin–orbit coupling rest on a further run, with no atom moved. All the others leave it out. In our tests on six compounds, our DFT code and VASP differed by 0.01 eV per atom on average in the coupling's effect on the formation energy.", "The hull is built from a list of measured and predicted phases of these elements, in the same method. Most of those were relaxed by a learned potential and then loosely by DFT, which in a few left the potential's cell as it was.", "In our tests the cohesive energies of 22 transition metals missed by 0.4 eV per atom on average, and a compound carries its elements' errors in proportion.", "Without spin–orbit coupling, which lowers free atoms of Tl, Pb, Bi and Po, the cohesive energy is too high.", "The density takes Po's mass number as 209.", "A label such as Y1 counts that element's sites, in the structure's order.", "Our list of phases has no other structure of this formula, so none was compared.", "Nearly all the compounds of Po from which the hull is built are copies of like elements' compounds, so a missing competing phase is likelier than usual.", "Polonium has no stable isotope, so this crystal is radioactive.", "Its two gaps alone don't show whether spin–orbit coupling has inverted the bands.", "Without spin–orbit coupling, the gap in r²SCAN+rVV10 of a compound of Pb, Bi or Po can be far wider than the real one, as it is in PbTe and Bi₂Te₃.", "With spin–orbit coupling a gap in r²SCAN+rVV10 is usually too narrow, unless the bands are inverted, so it needn't be nearer the real one than the gap without."], "structure": {"cell": {"a": 22.917, "b": 4.461, "c": 10.882, "beta": 103.86}, "sites": [["Rb", "2a", 0, 0, 0], ["Y", "2d", 0, 0.5, 0.5], ["Y", "4i", 0.1542, 0, 0.47], ["Y", "4i", 0.2045, 0, 0.8473], ["Po", "4i", 0.0743, 0, 0.6692], ["Po", "4i", 0.2648, 0, 0.344], ["Po", "4i", 0.3379, 0, -0.0043], ["Po", "4i", 0.4178, 0, 0.6972]], "relaxed_in": "r²SCAN+rVV10", "before_relaxation": {"source": "a guess, made by putting other elements into another crystal's structure, with its cell estimated from like compounds, by learned potentials and a fit to DFT's volumes", "space_group": "C2/m", "cell": {"a": 23.007, "b": 4.479, "c": 10.978, "beta": 104.36}, "sites": [["Rb", "2a", 0, 0, 0], ["Y", "2d", 0, 0.5, 0.5], ["Y", "4i", 0.154, 0, 0.472], ["Y", "4i", 0.2069, 0, 0.8474], ["Po", "4i", 0.075, 0, 0.6677], ["Po", "4i", 0.2643, 0, 0.3447], ["Po", "4i", 0.3386, 0, 0.0023], ["Po", "4i", 0.4183, 0, 0.6947]]}}, "values": {"formation_energy_eV_per_atom": -1.345, "energy_above_hull_meV_per_atom": 18, "cohesive_energy_eV_per_atom": 4.35, "band_gap_eV": 0.91, "gap_is_direct": false, "least_direct_gap_eV": 1.07, "density_g_per_cm3": 6.77, "volume_Å3_per_atom": 38.57, "magnetic_order": "none", "formation_energy_with_spin_orbit_eV_per_atom": -1.228, "band_gap_with_spin_orbit_eV": 0.2, "least_direct_gap_with_spin_orbit_eV": 0.41, "dimensions_of_bonding": 3, "is_polar": false, "nearest_neighbours_Å": {"Y–Po": 3.09, "Rb–Po": 4.05}, "neighbours": {"Rb": "10 Po (4 at 4.05, 4 at 4.32 and 2 at 4.34 Å) and 2 Rb at 4.46 Å [cuboctahedron]", "Y1 and Y3": "6 Po at 3.10 to 3.24 Å [octahedron, angles 86 to 97°]", "Y2": "6 Po at 3.09 to 3.27 Å [octahedron, angles 83 to 97°]", "Po1": "4 Y (2 at 3.13, 1 at 3.14 and 1 at 3.15 Å), 9 Po at 4.30 to 4.46 Å and 1 Rb at 4.34 Å", "Po2": "5 Y (1 at 3.16, 2 at 3.24 and 2 at 3.27 Å) [distorted square pyramid]", "Po3": "3 Y at 3.10 Å, 8 Po at 4.09 to 4.50 Å and 2 Rb at 4.32 Å", "Po4": "3 Y (2 at 3.09 and 1 at 3.18 Å) and 2 Rb at 4.05 Å"}, "shortest_distances_of_other_pairs_Å": {"Y–Y": 3.99}, "lowest_mixture_of_other_formulas": [{"formula": "Y2Po3", "space_group": "Fddd", "share_of_atoms": 0.714, "formation_energy_eV_per_atom": -1.355, "structure_is_by_analogy": true}, {"formula": "RbYPo2", "space_group": "R-3m", "share_of_atoms": 0.286, "formation_energy_eV_per_atom": -1.383, "structure_is_by_analogy": true}], "energy_above_that_mixture_meV_per_atom": 18}, "notes_on_the_results": {"notes": ["The formation energy is relative to bcc Rb, hcp Y (ferromagnetic in r²SCAN+rVV10, unlike the real metal; the moments lower that metal by about 40 meV per Y atom) and simple cubic Po.", "The relaxed crystal is itself among the listed phases, one built by analogy with a form of RbSc₅Te₈.", "No moments survive from a start with parallel spins.", "The band gap is indirect, from Γ to the zone-boundary point k = (1, 0, 0). At their nearest, the two edges' k-points lie 0.28 Å⁻¹ apart. The least direct gap lies at a point near k = (0.22, 0, 0). Here k is in the reciprocal axes of the conventional cell."]}, "run_times": {"relaxation_and_ground_state": ["The learned potential PET-MAD, first guess at the structure, which DFT may not use (14 atoms): 11 s on 4 vCPUs (AMD EPYC).", "Our DFT code, r²SCAN+rVV10 single point, 2 runs (14 atoms): 38 s (120 k-points) and 40 s (25 k-points, spin-polarised) on 16 vCPUs (Intel Xeon).", "Our DFT code, r²SCAN+rVV10 single point (14 atoms, 24 k-points): 51 s on 4 vCPUs (Intel Xeon).", "Our DFT code, r²SCAN+rVV10 relaxation, 2 runs (14 atoms): 60 s (96 k-points, 2 steps) and 5.6 min (60 k-points, 15 steps) on 16 vCPUs (Intel Xeon).", "Our DFT code, r²SCAN+rVV10 single point with band energies, 4 runs (14 atoms, 60 k-points): from 17 s (bands at 10 k-points) to 59 s (bands at 98 k-points) on 16 vCPUs (Intel Xeon), summing to 2.2 min.", "Our DFT code, r²SCAN+rVV10+SOC single point with band energies, 2 runs (14 atoms, 24 k-points): 3.1 min (bands at 11 k-points) and 52 min (with a search for the band edges over many further k-points) on 16 vCPUs (Intel Xeon).", "Together these used 17 vCPU-hours."]}}